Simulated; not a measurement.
{"formula": "C4H10ClF2N", "space_group": "P2_1/c", "property": "relaxed structure and formation energy", "method": {"name": "r²SCAN+rVV10", "program": "dft", "known_error": "On molecular and organic crystals with hydrogen in our tests, none with a Hubbard U, it put 14 formation energies 0.1 eV per atom below their measured enthalpies, and made volumes 5% too small, on average. Its competing phases and elements may have used any of our builds. Put on one zero, their energies agreed within 0.13 meV per atom in nine of ten, but about one magnetic run in fifty ended in another state."}, "notes": ["The hull is built from a list of measured and predicted phases of these elements, in the same method. Most of those were relaxed by a learned potential and then loosely by DFT, which in a few left the potential's cell as it was.", "The formation energy leaves out zero-point energy, which matters with so much hydrogen, and in our tests those of compounds rich in N–H bonds lay 0.06 to 0.19 eV per atom below their measured enthalpies.", "The cohesive energy is relative to free atoms, and not to free molecules.", "An organic compound can lie far above the hull and still keep, since its bonds change only over high barriers.", "The groups are judged by their atoms' distances, and leave out bonds to metals.", "A label such as C1 counts that element's sites, in the structure's order.", "The formation energy is relative to graphite, H₂ molecules, N₂ molecules, Cl₂ molecules and F₂ molecules.", "Our list of phases has no other structure of this formula, so none was compared.", "In a crystal of molecules, the gap in r²SCAN+rVV10 was typically 35 to 45% narrower than by G₀W₀ in our tests."], "values": {"formation_energy_eV_per_atom": -0.524, "energy_above_hull_meV_per_atom": 156, "cohesive_energy_eV_per_atom": 3.97, "band_gap_eV": 6.26, "gap_is_direct": false, "least_direct_gap_eV": 6.32, "density_g_per_cm3": 1.56, "volume_Å3_per_atom": 8.62, "magnetic_order": "none", "covalent_groups_of_non_metals_per_formula_unit": {"C4H10F2N": 1}, "dimensions_of_bonding": 0, "is_polar": false, "nearest_neighbours_Å": {"H–N": 1.04, "C–H": 1.09, "C–F": 1.41, "H–Cl": 2.03}, "neighbours": {"C1 and C3": "2 H at 1.09 Å (110 to 111° apart), 1 F at 1.41 Å and 1 C at 1.50 Å (F–C–C 109°)", "C2 and C4": "2 H at 1.09 Å (109 to 110° apart), 1 N at 1.49 Å and 1 C at 1.50 Å (N–C–C 111 to 112°)", "H1, H2, H5, H6, H7, H8, H9 and H10": "1 C at 1.09 Å", "H3": "1 N at 1.04 Å, facing 1 Cl at 2.27 Å (N–H···Cl 151°)", "H4": "1 N at 1.05 Å, facing 1 Cl at 2.03 Å (N–H···Cl 167°)", "N": "2 H at 1.04 and 1.05 Å (106° apart) and 2 C at 1.49 Å (C–N–C 112°)", "Cl": "1 H at 2.03 Å", "F1 and F2": "1 C at 1.41 Å"}, "lowest_mixture_of_other_formulas": [{"formula": "NH4(HF)3F", "space_group": "R3c", "share_of_atoms": 0.333, "formation_energy_eV_per_atom": -1.365, "structure_is_from": "the Materials Project"}, {"formula": "CH4", "space_group": "I-43m", "share_of_atoms": 0.278, "formation_energy_eV_per_atom": -0.258, "structure_is_from": "the Materials Project"}, {"formula": "C", "share_of_atoms": 0.167}, {"formula": "NH4(HCl)3Cl", "space_group": "R3c", "share_of_atoms": 0.111, "formation_energy_eV_per_atom": -0.674, "structure_is_by_analogy": true}, {"formula": "NH4Cl", "space_group": "P-43m", "share_of_atoms": 0.111, "formation_energy_eV_per_atom": -0.706, "structure_is_from": "the Materials Project"}], "energy_above_that_mixture_meV_per_atom": 156}, "measured": ["Measured at an unlisted temperature: a = 7.335 Å, b = 6.952 Å, c = 14.671 Å and β = 116.37° (Briggs et al., Organic & Biomolecular Chemistry, 2004; COD 7151592). The relaxed volume is 7.4% smaller. In the measured cell, the relaxed fractional coordinates put every atom but H within 0.18 Å of its measured place, and every H within 0.29 Å. A measured place of H is often rough, above all where it was found with X-rays, which hardly see H and put it too near the atom that it is bonded to.", "Measured: volume 9.31 Å³/atom (293 K, diffraction)."], "structure": {"cell": {"a": 7.153, "b": 6.75, "c": 14.283, "beta": 115.79}, "sites": [["C", "4e", 0.0172, 0.2493, 0.4575], ["C", "4e", 0.2189, 0.1953, 0.4557], ["C", "4e", 0.4107, 0.2414, 0.2465], ["C", "4e", 0.4183, 0.1996, 0.3513], ["H", "4e", 0.0292, 0.2422, 0.5361], ["H", "4e", 0.0368, 0.6047, 0.5761], ["H", "4e", 0.0934, 0.1799, 0.2927], ["H", "4e", 0.1939, 0.0999, 0.8436], ["H", "4e", 0.2482, 0.0367, 0.4682], ["H", "4e", 0.3461, 0.2218, 0.0156], ["H", "4e", 0.3296, 0.1203, 0.7137], ["H", "4e", 0.4523, 0.0437, 0.3714], ["H", "4e", 0.4339, 0.7565, 0.7496], ["H", "4e", 0.4629, 0.709, 0.5894], ["N", "4e", 0.2173, 0.2539, 0.854], ["Cl", "4e", 0.2052, 0.7003, 0.3558], ["F", "4e", 0.1364, 0.612, 0.1032], ["F", "4e", 0.3001, 0.0884, 0.1772]], "relaxed_in": "r²SCAN+rVV10", "before_relaxation": {"source": "a measured one from the Crystallography Open Database", "space_group": "P2_1/c", "cell": {"a": 7.335, "b": 6.952, "c": 14.671, "beta": 116.37}, "sites": [["C", "4e", 0.0106, 0.25, 0.4515], ["C", "4e", 0.2068, 0.2058, 0.4504], ["C", "4e", 0.4015, 0.2499, 0.2516], ["C", "4e", 0.4054, 0.2073, 0.3506], ["H", "4e", 0.0284, 0.2491, 0.5211], ["H", "4e", 0.0339, 0.6224, 0.5762], ["H", "4e", 0.088, 0.19, 0.299], ["H", "4e", 0.219, 0.1062, 0.852], ["H", "4e", 0.236, 0.07, 0.4643], ["H", "4e", 0.3141, 0.2225, 0.0044], ["H", "4e", 0.3395, 0.1252, 0.728], ["H", "4e", 0.4357, 0.072, 0.366], ["H", "4e", 0.4604, 0.7452, 0.7409], ["H", "4e", 0.4867, 0.7189, 0.597], ["N", "4e", 0.208, 0.2466, 0.8526], ["Cl", "4e", 0.211, 0.7003, 0.3568], ["F", "4e", 0.1368, 0.6161, 0.1054], ["F", "4e", 0.2919, 0.1099, 0.1799]]}}, "notes_on_the_results": {"notes": ["DFT reaches this structure both by itself and after a learned potential has taken the relaxation's first steps. No distortion of lower symmetry was looked for, except any that an order of spins or orbitals brings, so the crystal may be unstable against one.", "Its volume ends 7% smaller than in the measured structure from which it began. The calculation leaves out thermal and zero-point expansion.", "The strongest bonds, judged by their lengths, form separate C₄H₁₀NF₂ groups and single Cl atoms, and the shortest contact between those is H–Cl at 2.03 Å. Between atoms other than H it is C–F at 3.00 Å.", "The relaxed crystal is itself among the listed phases, and the Materials Project or the COD lists a sample in its space group.", "No moments survive from a start with parallel spins.", "The band gap is indirect, from a point near k = (0.5, 0.25, 0) to Γ. The least direct gap lies at Γ. Here k is in the reciprocal axes of the conventional cell."]}, "run_times": {"relaxation_and_ground_state": ["The learned potential PET-MAD, first guess at the structure, which DFT may not use (72 atoms): 63 s on 4 vCPUs (AMD EPYC).", "r²SCAN+rVV10 single point, 2 runs (72 atoms, 18 k-points, spin-polarised): 32 to 39 s each on 16 vCPUs (Intel Xeon).", "r²SCAN+rVV10 relaxation, 4 runs (72 atoms): from 10 s (12 k-points, 6 steps) to 29 s (8 k-points, 8 steps) on 16 vCPUs, summing to 72 s.", "r²SCAN+rVV10 single point with band energies, 2 runs (72 atoms, 18 k-points): 16 s (bands at 13 k-points) and 63 s (bands at 69 k-points) on 16 vCPUs (Intel Xeon).", "Together these used 63 vCPU-minutes."]}}